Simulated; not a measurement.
{"formula": "Cu2GeTe3", "space_group": "Cc", "property": "relaxed structure and formation energy", "method": {"name": "r²SCAN+rVV10", "program": "dft"}, "notes": ["A learned potential took the relaxation's first steps, and DFT finished it. No distortion of lower symmetry was looked for, except any that an order of spins or orbitals brings, so the crystal may be unstable against one.", "The values with spin–orbit coupling rest on a further run, with no atom moved. All the others leave it out.", "The hull is built from a list of measured and predicted phases of these elements, in the same method. Most of those were relaxed by a learned potential and then loosely by DFT, which in a few left the potential's cell as it was.", "In our tests the cohesive energies of 22 transition metals missed by 0.4 eV per atom on average, and a compound carries its elements' errors in proportion.", "The states at the Fermi level are averaged over about 0.1 eV.", "A label such as Cu1 counts that element's sites, in the structure's order.", "The formation energy is relative to fcc Cu, diamond Ge and trigonal Te.", "The relaxed crystal is itself among the listed phases, one from the Materials Project.", "r²SCAN+rVV10 puts Cu's and Ag's filled d levels too high, so such a compound's gap is typically 0.6 to 1.1 eV too narrow, and can close."], "values": {"formation_energy_eV_per_atom": -0.095, "energy_above_hull_meV_per_atom": 17, "cohesive_energy_eV_per_atom": 3.4, "band_gap_eV": 0.0, "states_at_fermi_level_per_eV_per_atom": 0.07, "unenhanced_sommerfeld_coefficient_mJ_per_K2_per_mol_of_atoms": 0.16, "density_g_per_cm3": 6.11, "volume_Å3_per_atom": 26.38, "magnetic_order": "none", "formation_energy_with_spin_orbit_eV_per_atom": -0.09, "band_gap_with_spin_orbit_eV": 0.0, "states_at_fermi_level_with_spin_orbit_per_eV_per_atom": 0.08, "dimensions_of_bonding": 3, "is_polar": true, "nearest_neighbours_Å": {"Cu–Te": 2.53, "Ge–Te": 2.61}, "neighbours": {"Cu1": "4 Te (1 at 2.54, 2 at 2.55 and 1 at 2.57 Å) [CuTe₄ tetrahedron, angles 106 to 113°]", "Cu2": "4 Te (2 at 2.53 and 2 at 2.55 Å) [CuTe₄ tetrahedron]", "Ge": "4 Te (2 at 2.61, 1 at 2.68 and 1 at 2.71 Å) [GeTe₄ tetrahedron, angles 105 to 112°]", "Te1": "2 Cu at 2.55 and 2.57 Å and 2 Ge at 2.68 and 2.71 Å", "Te2": "3 Cu (2 at 2.53 and 1 at 2.55 Å) and 1 Ge at 2.61 Å", "Te3": "3 Cu (1 at 2.54 and 2 at 2.55 Å) and 1 Ge at 2.61 Å"}, "lowest_mixture_of_other_formulas": [{"formula": "Cu3GeTe4", "space_group": "I-42m", "share_of_atoms": 0.889, "formation_energy_eV_per_atom": -0.117, "structure_is_by_analogy": true}, {"formula": "GeTe", "space_group": "R-3m", "share_of_atoms": 0.111, "formation_energy_eV_per_atom": -0.069, "structure_is_from": "Alexandria"}], "energy_above_that_mixture_meV_per_atom": 17}, "measured": ["Measured on Cu2GeTe3 (phase not stated): density 5.92 g/cm³.", "Measured on Cu2GeTe3 (diamond type): density 6.14 g/cm³.", "Measured on Cu2GeTe3 (tetragonal): density 5.95 g/cm³ (experimental, not X-ray).", "Measured on Cu2GeTe3 (phase not stated): formation enthalpy -92 kJ/mol, or -0.159 eV/atom (298 K, EMF).", "Measured on Cu2GeTe3 (phase not stated): formation enthalpy -92 kJ/mol (298 K, EMF)."], "structure": {"cell": {"a": 7.274, "b": 12.623, "c": 7.308, "beta": 109.35}, "sites": [["Cu", "4a", 0, 0.0837, 0], ["Cu", "4a", 0.0141, 0.2515, 0.5046], ["Ge", "4a", 0.0197, 0.4135, 0.0179], ["Te", "4a", 0.3741, 0.0887, 0.1259], ["Te", "4a", 0.3831, 0.2541, 0.6373], ["Te", "4a", 0.3995, 0.4152, 0.1312]], "relaxed_in": "r²SCAN+rVV10", "before_relaxation": {"source": "a calculated one from the Open Quantum Materials Database", "space_group": "Cc", "cell": {"a": 7.378, "b": 12.822, "c": 7.42, "beta": 109.23}, "sites": [["Cu", "4a", 0, 0.0845, 0], ["Cu", "4a", 0.0123, 0.2522, 0.5025], ["Ge", "4a", 0.0222, 0.4138, 0.0204], ["Te", "4a", 0.375, 0.0888, 0.1288], ["Te", "4a", 0.3815, 0.254, 0.6366], ["Te", "4a", 0.403, 0.4152, 0.132]]}}, "notes_on_the_results": {"notes": ["Through its 4 Te, each Cu shares corners with 7 Cu (Cu–Te–Cu 108 to 113°) and 5 Ge. Through its 4 Te, Ge shares corners with 10 Cu and 2 Ge (Ge–Te–Ge 104°).", "Another structure of this formula, one from the Materials Project in space group Imm2, lies 2 meV per atom below the crystal, which counts as a tie, and has nearly the same volume.", "No lower state came from starting with parallel spins.", "It has no gap, as the valence and conduction bands overlap, by at least 0.23 eV.", "With spin–orbit coupling it has no gap, as the valence and conduction bands overlap by at least 0.32 eV. Without it there is none, as they overlap by at least 0.23 eV. The two overlaps come from different k-points, so a change in them needn't all be the coupling's."], "on_the_method": {"known_error": "On compounds with a large volume per atom in our tests, it missed measured formation enthalpies by 0.06 eV per atom and volumes by 1.7% on average. Its competing phases and elements may have used any of our builds. Put on one zero, their energies agreed within 0.13 meV per atom in nine of ten, but about one magnetic run in fifty ended in another state."}}, "run_times": {"relaxation_and_ground_state": ["The learned potential PET-MAD, first guess at the structure, which DFT may not use (12 atoms): 18 s on 4 vCPUs (Intel Xeon).", "r²SCAN+rVV10 single point (12 atoms, 30 k-points, spin-polarised): 25 s on 4 vCPUs (AMD EPYC).", "r²SCAN+rVV10 single point, 4 runs (12 atoms): from 10 s (5×5×5 k-mesh, light settings) to 25 s (288 k-points) on 16 vCPUs (AMD EPYC), summing to 70 s.", "r²SCAN+rVV10 relaxation, 2 runs (12 atoms): 16 s (4×4×4 k-mesh, 5 steps) and 20 s (5×5×5 k-mesh, 4 steps) on 16 vCPUs (AMD EPYC).", "r²SCAN+rVV10 single point with band energies, 2 runs (12 atoms, 160 k-points): 17 s (bands at 29 k-points) and 51 s (bands at 241 k-points) on 16 vCPUs (AMD EPYC).", "r²SCAN+rVV10 single point with density of states (12 atoms, 4×4×4 k-mesh, 8×8×8 k-mesh for the density of states): 36 s on 16 vCPUs (AMD EPYC).", "r²SCAN+rVV10+SOC single point with density of states (12 atoms, 4×4×4 k-mesh, 8×8×8 k-mesh for the density of states): 5.4 min on 16 vCPUs (AMD EPYC).", "r²SCAN+rVV10+SOC single point with band energies (12 atoms, 4×4×4 k-mesh, bands at 12 k-points): 30 s on 16 vCPUs (AMD EPYC).", "Together these used 2.6 vCPU-hours."]}}